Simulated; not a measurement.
{"formula": "LiScIn4S8", "space_group": "R3m", "property": "relaxed structure and formation energy", "method": {"name": "r²SCAN", "program": "dft", "known_error": "On compounds other than oxides and halides in our tests, it missed measured formation enthalpies by 0.06 eV per atom and volumes by 1.6% on average. Its competing phases and elements may have used any of our builds. Put on one zero, their energies agreed within 0.13 meV per atom in nine of ten, but about one magnetic run in fifty ended in another state."}, "notes": ["A learned potential took the relaxation's first steps, and DFT finished it. No distortion of lower symmetry was looked for, except any that an order of spins or orbitals brings, so the crystal may be unstable against one.", "The hull is built from a list of measured and predicted phases of these elements, in the same method. Most of those were relaxed by a learned potential and then loosely by DFT, which in a few left the potential's cell as it was.", "In our tests the cohesive energies of 22 transition metals missed by 0.4 eV per atom on average, and a compound carries its elements' errors in proportion.", "A label such as In1 counts that element's sites, in the structure's order.", "The formation energy is relative to bcc Li, hcp Sc (ferromagnetic in r²SCAN, unlike the real metal; the moments lower that metal by about 40 meV per Sc atom), tetragonal In and orthorhombic S₈.", "Our list of phases has no other structure of this formula, so none was compared.", "The gap in r²SCAN is typically 20 to 30% too narrow, by our tests."], "structure": {"cell": {"a": 7.642, "c": 18.596}, "sites": [["Li", "3a", 0, 0, 0], ["Sc", "3a", 0, 0, 0.3671], ["In", "3a", 0, 0, 0.7525], ["In", "9b", 0.1587, 0.8413, 0.2116], ["S", "3a", 0, 0, 0.1318], ["S", "3a", 0, 0, 0.6167], ["S", "9b", 0.1537, 0.8463, 0.4604], ["S", "9b", 0.1738, 0.8262, 0.9588]], "relaxed_in": "r²SCAN", "before_relaxation": {"source": "a calculated one from the Alexandria database", "space_group": "R3m", "cell": {"a": 7.696, "c": 18.735}, "sites": [["Li", "3a", 0, 0, 0], ["Sc", "3a", 0, 0, 0.3662], ["In", "3a", 0, 0, 0.7528], ["In", "9b", 0.1585, 0.8415, 0.2117], ["S", "3a", 0, 0, 0.1318], ["S", "3a", 0, 0, 0.6165], ["S", "9b", 0.1527, 0.8473, 0.46], ["S", "9b", 0.1738, 0.8262, 0.9591]]}}, "values": {"formation_energy_eV_per_atom": -1.124, "energy_above_hull_meV_per_atom": 12, "cohesive_energy_eV_per_atom": 3.9, "band_gap_eV": 1.4, "gap_is_direct": true, "least_direct_gap_eV": 1.4, "density_g_per_cm3": 4.07, "volume_Å3_per_atom": 22.39, "magnetic_order": "none", "dimensions_of_bonding": 3, "is_polar": true, "nearest_neighbours_Å": {"Li–S": 2.43, "In–S": 2.5, "Sc–S": 2.53}, "neighbours": {"Li": "4 S (3 at 2.43 and 1 at 2.45 Å) [LiS₄ tetrahedron]", "Sc": "6 S (3 at 2.53 and 3 at 2.67 Å) [ScS₆ octahedron, angles 82 to 93°]", "In1": "4 S (3 at 2.50 and 1 at 2.53 Å) [InS₄ tetrahedron]", "In2": "6 S at 2.57 to 2.69 Å [InS₆ octahedron, angles 82 to 94°]", "S1": "1 Li at 2.45 Å and 3 In at 2.57 Å", "S2": "4 In (1 at 2.53 and 3 at 2.67 Å)", "S3": "3 In (1 at 2.50 and 2 at 2.69 Å) and 1 Sc at 2.67 Å", "S4": "1 Li at 2.43 Å, 1 Sc at 2.53 Å and 2 In at 2.58 Å"}, "shortest_distances_of_other_pairs_Å": {"Sc–In": 3.58, "In–In": 3.64}, "lowest_mixture_of_other_formulas": [{"formula": "LiIn5S8", "space_group": "F-43m", "share_of_atoms": 0.8, "formation_energy_eV_per_atom": -0.883, "structure_is_from": "OQMD"}, {"formula": "Sc2S3", "space_group": "Fddd", "share_of_atoms": 0.143, "formation_energy_eV_per_atom": -2.197, "structure_is_from": "the Materials Project"}, {"formula": "LiScS2", "space_group": "R-3m", "share_of_atoms": 0.057, "formation_energy_eV_per_atom": -2.023, "structure_is_from": "the Materials Project"}], "energy_above_that_mixture_meV_per_atom": 12}, "notes_on_the_results": {"notes": ["Through its 4 S, Li shares corners with 3 Sc and 9 In. Through its 6 S, Sc shares edges with 6 In, and corners with 3 Li and 3 In. Through its 4 S, In1 shares corners with 3 Sc and 9 In (In–S–In 119 to 120°). Through its 6 S, In2 shares edges with 2 Sc and 4 In, and corners with 3 Li and 3 In (In–S–In 119 to 120°).", "No moments survive from a start with parallel spins.", "The band gap is direct, at Γ."]}, "run_times": {"relaxation_and_ground_state": ["The learned potential PET-MAD, first guess at the structure, which DFT may not use (14 atoms): 10 s on 4 vCPUs (AMD EPYC).", "r²SCAN single point, 2 runs (14 atoms): 15 s (3×3×3 k-mesh, spin-polarised) and 19 s (5×5×5 k-mesh) on 4 vCPUs (Intel Xeon).", "r²SCAN relaxation (14 atoms, 3×3×3 k-mesh, 5 steps): 15 s on 4 vCPUs (Intel Xeon).", "r²SCAN single point with band energies, 2 runs (14 atoms, 3×3×3 k-mesh): 17 s (bands at 14 k-points) and 25 s (bands at 32 k-points) on 4 vCPUs (Intel Xeon).", "Together these used 6.7 vCPU-minutes."]}}